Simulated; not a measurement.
{"formula": "CoMnPa2O8", "space_group": "I-4", "property": "refractive index and optical absorption", "method": {"name": "r²SCAN+U by independent particles, moved to HSE06's gap, without excitons, local fields, phonons or spin–orbit coupling", "program": "dft", "known_error": "We have no test on magnets, and in our tests on 54 other crystals with direct gaps over 1.2 eV, it missed the refractive index measured below the gap by 3% on average."}, "notes": ["Spin–orbit coupling, which is left out, narrows the band gap by an estimated 0.15 eV, and may move the onsets by as much.", "The onsets share the error of HSE06's gap. In our tests on 44 magnetic insulators of 3d metals, HSE06 missed the measured gap, mostly an edge of absorption, by 0.7 eV on average, and was usually too wide.", "Coordinates of k are in the reciprocal axes of the conventional cell.", "The remaining notes are on the crystal's structure and ground state.", "Few compounds of Pa have been made, so a missing competing phase is likelier than usual.", "In our tests on oxides, the gap in r²SCAN with a U missed measured ones by 0.5 eV on average, and was about as often too wide as too narrow.", "With spin–orbit coupling a gap in r²SCAN+U is usually too narrow, so it needn't be nearer the real one than the gap without.", "r²SCAN+U can choose the wrong magnetic order, or give one to a crystal that really has none."], "caution": "Some of these results are doubtful; see the notes after them.", "values": {"refractive_index_at_long_wavelengths": 2.35, "electronic_permittivity": 5.52, "refractive_index_at_589_nm": 2.51, "refractive_index_at_589_nm_by_polarisation": {"across c": 2.53, "along c": 2.48}, "birefringence_at_long_wavelengths": 0.065, "birefringence_at_589_nm": 0.053, "abbe_number": null, "onset_of_direct_absorption_at_1_per_μm_eV": 2.47, "onset_above_band_gap_eV": 0.23, "onset_of_direct_absorption_at_10_per_μm_eV": 3.14, "direct_absorption_at_589_nm_per_μm": 0, "efficiency_of_an_ideal_solar_cell_0.5_μm_thick_by_direct_absorption_percent": 11.6}, "structure": {"cell": {"a": 5.179, "c": 10.896}, "sites": [["Co", "2a", 0, 0, 0], ["Mn", "2c", 0, 0.5, 0.25], ["Pa", "2b", 0, 0, 0.5], ["Pa", "2d", 0, 0.5, 0.75], ["O", "8g", 0.1737, 0.2193, 0.3257], ["O", "8g", 0.1762, 0.7273, 0.9226]], "relaxed_in": "r²SCAN+U (U = 2.3 eV on Co and 1.7 eV on Mn)", "starting_structure": "a calculated one from the Alexandria database"}, "ground_state": {"method": "r²SCAN+U", "program": "dft", "energy_above_hull_meV_per_atom": 113, "magnetic_order": "ferrimagnetic"}, "notes_on_the_results": {"notes": ["Every transition is moved up by 1.40 eV, which makes the least direct gap 2.45 eV, as in HSE06. The band gap in HSE06 is 2.25 eV, and without phonons nothing is absorbed between the two.", "The transition across r²SCAN+U's least direct gap, at the zone-boundary point k = (0.5, 0.5, 0.5), is forbidden or nearly so: its Kane energy 2|p|²/m is under 0.01 eV. No transition at that point up to 3.0 eV higher has a mean Kane energy of 1 eV.", "The polarisations' onsets lie close together: their spread, from where one reaches 1 per μm to where all do, is 0.06 eV.", "Up to 9 eV, the mean ε₂, smoothed by 0.1 eV, has a peak of 6.7 at 5.6 eV.", "The mean index rises by 0.2640 from 656 to 486 nm, for an Abbe number of 5.7, which doesn't count, since the crystal absorbs at or near those wavelengths.", "Sunlight (AM1.5G) offers 9.8 mA/cm² above the band gap of 2.25 eV, of which a film 500 nm thick on a mirror, with no reflection at its front, absorbs 6.5 by direct transitions. With only the radiative loss of a perfect absorber with that gap, a film's efficiency would be 11.6%. That is as uncertain as the absorption near the edge.", "The shift exceeds the gap that it corrects, so the strength of the absorption near the edge is uncertain. Where that absorption is strong, the index is uncertain too, even at long wavelengths. In a magnet one shift for all transitions is crude, and those within an ion's own shell, which colour many such crystals, are missing. If p, d or f levels of Pa form a band edge, spin–orbit coupling mixes them, which can brighten a weak or forbidden transition, though not one that parity forbids. r²SCAN+U misplaces the f levels of Pa, so the transitions from or to them are unreliable."]}, "run_times": {"this_property": ["HSE06 single point with band energies (12 atoms, 4×4×4 k-mesh, bands at 4 k-points, spin-polarised): 89 s on 16 vCPUs (AMD EPYC).", "r²SCAN+U single point with independent-particle optics, 2 runs (12 atoms, 245 k-points, spin-polarised): 48 s (1 k-point for the optics, 50 empty bands) and 6.7 min (68 empty bands, k·p interpolation between the k-points) on 4 vCPUs (AMD EPYC).", "Together these used 54 vCPU-minutes."]}}